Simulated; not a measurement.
{"formula": "NiWO4", "space_group": "P2/c", "property": "effective masses", "method": {"name": "r²SCAN+U without spin–orbit coupling or phonons, as the bare bands' conductivity masses, averaged over each edge's carriers at 300 K", "program": "The DFT code and BoltzTraP2 26.3.1"}, "notes": ["A carrier's mass is the harmonic mean over directions.", "The distance to the next band is the least at one k-point, among the states within 0.1 eV of the edge.", "Spin–orbit coupling on its heavy atoms can change the masses markedly.", "The moments are held in their order, which a real crystal may have lost at 300 K. Another order, even of nearly the same energy, can halve or double a heavy mass.", "These masses can depend strongly on the U, and with the same U two codes differed by a quarter in one of our tests. Real carriers in such a crystal may hop as small polarons, which are left out.", "The remaining notes are on the crystal's structure and ground state.", "In our tests on oxides of divalent Mn or Ni, the gap in r²SCAN with a U was mostly too narrow, by up to 1.8 eV.", "r²SCAN+U can choose the wrong magnetic order, or give one to a crystal that really has none."], "caution": "Some of these results are doubtful; see the notes after them.", "values": {"electron_mass_mₑ": 2.7, "electron_masses_by_direction_mₑ": {"along c": 1.4, "along b": 3.2, "along a": 20}, "electron_density_of_states_mass_mₑ": 3.7, "effective_density_of_conduction_states_at_300_K_per_cm3": 1.8e+20, "distance_to_the_next_conduction_band_of_its_spin_eV": 0.13, "hole_mass_mₑ": 4.9, "hole_masses_by_direction_mₑ": {"at 4° from the normal to the ab plane": 2.7, "along b": 7.4, "at 4° from a": 8.6}, "hole_density_of_states_mass_mₑ": 8.1, "effective_density_of_valence_states_at_300_K_per_cm3": 5.8e+20, "distance_to_the_next_valence_band_of_its_spin_eV": 0.0}, "structure": {"cell": {"a": 4.611, "b": 5.674, "c": 4.918, "beta": 89.97}, "sites": [["Ni", "2e", 0, 0.1581, 0.25], ["W", "2f", 0.5, 0.6799, 0.25], ["O", "4g", 0.2421, 0.1227, 0.5967], ["O", "4g", 0.2809, 0.392, 0.068]], "relaxed_in": "r²SCAN+U (U = 2.4 eV on Ni and 3 eV on W)", "starting_structure": "a measured one from the Crystallography Open Database"}, "ground_state": {"method": "r²SCAN+U", "program": "dft", "energy_above_hull_meV_per_atom": 0, "magnetic_order": "antiferromagnetic"}, "notes_on_the_results": {"notes": ["The magnetic cell is twice as large as the crystal's primitive cell. That folds the bands, so the next band can be the same one, brought from another wavevector."], "on_the_method": {"known_error": "We have no test on magnets or on bands as narrow as its holes', whose masses depend strongly on the functional and the U, and whose real carriers often hop as small polarons."}}, "run_times": {"this_property": ["r²SCAN+U single point with band energies, 7 runs (24 atoms, 150 k-points, spin-polarised): from 17 s (bands at 1 k-point) to 2.1 min (bands at 320 k-points) on 16 vCPUs, summing to 8.3 min.", "BoltzTraP2, band interpolation and Boltzmann transport (24 atoms, 18 bands, 588 irreducible k-points): 44 s on 4 vCPUs (AMD EPYC).", "Together these used 2.3 vCPU-hours."]}}